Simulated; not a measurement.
{"reaction": "WOF4(NHMe2) → WOF4 + HNMe2", "what": "Loss of NHMe2 from (dimethylamine)tetrafluorooxotungsten as a neutral molecule, in the gas", "ligands": {"NHMe2": "dimethylamine"}, "about": "Each species is calculated as one uncharged molecule in vacuum, in its lowest form found, whatever its form in a real solid, liquid or vapour. Molecules are chosen to fill series, and some have never been made.", "series": ["Loss of L from WOF4L as a neutral molecule, in the gas"], "method": {"program": "The DFT code, in Gaussian basis sets, with all electrons and scalar relativity (X2C).", "structures": "Shapes, conformers and spins were searched with the learned potential OrbMol-v2. The lowest few of each spin were then relaxed in PBE0-D3(BJ), which also gave the harmonic vibrations. That used x2c-TZVPPall on C and H, and the energies' basis on other atoms.", "energies": "Single points on those structures, each with a search for lower electronic states, in x2c-TZVPPall (quadruple zeta from K on) with added diffuse functions, and with no counterpoise correction. Open shells are unrestricted, and so is a singlet where that lowers it. Each species has the spin that is lowest in ωB97M-V, which is the main method. ωB97M(2) is a double hybrid.", "CCSD(T)": "On restricted Hartree–Fock orbitals, in x2c-TZVPPall, plus MP2's change on going to x2c-QZVPPall with added diffuse functions. Hf to Hg instead have cc-pwCVTZ-PP and cc-pwCVQZ-PP, with core potentials. The valence is correlated, with any shells just under it, and the rest is frozen. It isn't extrapolated to a complete basis.", "thermal_terms": "An ideal gas at 1 bar, of rigid rotors with PBE0-D3(BJ)'s unscaled harmonic vibrations. The entropy of modes under about 100 cm⁻¹ is damped by Grimme's formula. Only one conformer counts, so entropies and free energies of floppy molecules are rough. All the methods share these terms, and the spin–orbit shift.", "charges_and_bond_orders": "Intrinsic charges and spin populations come from the DFT code's own form of intrinsic atomic orbitals, and bond orders are Wiberg–Mayer indices in similar orbitals.", "spin_orbit_coupling": "Its shift is that of self-consistent two-component PBE0, in a triple-zeta basis with spin–orbit core potentials on heavy atoms. A light degenerate radical has its first-order lowering instead, and a free F, Cl or Br atom has its hydride's shift plus that lowering (an atom's from the DFT code's built-in PBE atom)."}, "check_against_measurements": "On 25 measured binding enthalpies of neutral ligands (mostly CO on transition metals, and amines and ethers on group 13), ωB97M-V is off by a mean of 13 kJ/mol (12%), and misses the marks that were set beforehand. Its changes between like molecules are 52% off, and 23 of the 27 clear ones have the right sign. The other methods' mean errors are PBE0-D3(BJ) 14% (a miss), r²SCAN-D4 17% (a miss), ωB97M(2) 27% (a miss), CCSD(T) 9.9% on 18. CCSD(T)'s leaves out 2 cases with a free Cu atom or opposed spins, withheld by a rule made after this check showed that such values can be far off.", "check_of_the_search": "Of 139 random reactions that were searched again, with 2.5 times the effort and other random starts, 0 of 263 species and 2 of 32 saddles came out over 4 kJ/mol lower. The largest fall in a barrier was 41 kJ/mol (13%). The reaction enthalpies moved by a mean of 0.1 kJ/mol (0.04%). That leaves out 1 whose repeat hadn't ended.", "products_less_reactants": {"enthalpy_at_298_K_kJ_per_mol": {"ωB97M-V": 119.8, "PBE0-D3(BJ)": 111.7, "r²SCAN-D4": 114.9, "ωB97M(2)": 125.7, "CCSD(T)": 127.3}, "agreement": "The 5 values agree on its sign. They span 16 kJ/mol, or 13% of ωB97M-V's.", "its_parts_kJ_per_mol": {"ωB97M-V electronic energy": 129.3, "spin–orbit shift": -0.4, "PBE0-D3(BJ) zero-point energy": -9.7, "heating to 298 K": 0.6}, "PBE0-D3(BJ)_entropy_at_298_K_J_per_mol_K": 167, "ωB97M-V_Gibbs_energy_at_1_bar_kJ_per_mol": {"298 K": 70, "500 K": 36, "700 K": 2}, "D3(BJ)_dispersion's_part_of_PBE0's_value_kJ_per_mol": 16.2}, "the_broken_bond_in_PBE0-D3(BJ)": {"ligand": "NHMe2", "distances_Å": {"W–N": 2.424}, "bond_order": 0.24, "relaxed_force_constant_N_per_m": 88, "ligand's_intrinsic_charge_e": 0.17, "ligand's_Bader_charge_e": 0.13, "electronic_energy_to_part_the_unrelaxed_fragments_kJ_per_mol": 142, "their_relaxation_afterwards_kJ_per_mol": {"the rest": -17, "the ligand": -3}}, "ceilings_on_the_rate": {"method": "A rough ceiling, as no path was searched: the equilibrium constant, times the rate at which the two products would rejoin if every collision of hard spheres 5 Å across did so, and at most kT/h. A barrier to rejoining, a change of spin or the need to line up makes the real rate lower, perhaps by powers of ten. It's the forward rate alone, in the high-pressure limit, so a small molecule at a reactor's pressure can be far slower, and a surface far faster. The rates aren't checked against measurements, and an error of 10 kJ/mol changes one 8-fold at 300 °C. The methods share their entropies, whose error can be tenfold too, and isn't in the spread.", "200 °C": {"log10_of_the_rate_per_s": {"ωB97M-V": 5.3, "PBE0-D3(BJ)": 6.2, "r²SCAN-D4": 5.9, "ωB97M(2)": 4.7, "CCSD(T)": 4.5}, "spread_across_methods_in_powers_of_ten": 1.7, "in_ωB97M-V": {"set_by": "the products' parting", "ΔH_kJ_per_mol": 117, "log10_of_the_prefactor_of_exp(−ΔH/RT)_per_s": 18.3}}, "300 °C": {"log10_of_the_rate_per_s": {"ωB97M-V": 7.6, "PBE0-D3(BJ)": 8.3, "r²SCAN-D4": 8.0, "ωB97M(2)": 7.1, "CCSD(T)": 6.9}, "spread_across_methods_in_powers_of_ten": 1.4, "in_ωB97M-V": {"set_by": "the products' parting", "ΔH_kJ_per_mol": 116, "log10_of_the_prefactor_of_exp(−ΔH/RT)_per_s": 18.2}}, "400 °C": {"log10_of_the_rate_per_s": {"ωB97M-V": 9.2, "PBE0-D3(BJ)": 9.8, "r²SCAN-D4": 9.6, "ωB97M(2)": 8.7, "CCSD(T)": 8.6}, "spread_across_methods_in_powers_of_ten": 1.2, "in_ωB97M-V": {"set_by": "the products' parting", "ΔH_kJ_per_mol": 115, "log10_of_the_prefactor_of_exp(−ΔH/RT)_per_s": 18.1}}}, "species": [{"species": "WOF4(NHMe2)", "name": "(dimethylamine)tetrafluorooxotungsten", "formula": "C2H7F4NOW", "spin": "singlet", "starts_relaxed": {"by the learned potential": 40, "by DFT, until clearly higher": 2}, "in_PBE0-D3(BJ)": {"bonds_to_the_centre": [{"ligand": "O", "count": 1, "distances_Å": {"W–O": 1.679}, "bond_order": 1.93, "relaxed_force_constant_N_per_m": 980, "ligand's_intrinsic_charge_e": -0.49}, {"ligand": "F", "count": 4, "distances_Å": {"W–F": 1.864}, "bond_order": 0.72, "relaxed_force_constant_N_per_m": 433, "ligand's_intrinsic_charge_e": -0.48}, {"ligand": "NHMe2", "count": 1, "distances_Å": {"W–N": 2.424}, "bond_order": 0.24, "relaxed_force_constant_N_per_m": 88, "ligand's_intrinsic_charge_e": 0.17}], "angles_degrees": {"F–W–F": [88, 159], "F–W–N": [77, 82], "F–W–O": [100, 101], "N–W–O": [176]}, "centre's_charge_e": {"intrinsic": 2.24, "Bader": 3.3}, "dipole_moment_D": 5.03, "highest_filled_level_eV": -8.85, "orbital_gap_eV": 5.8, "zero_point_energy_kJ_per_mol": 286.7, "entropy_at_298_K_J_per_mol_K": 445, "strongest_harmonic_infrared_bands_[cm⁻¹,km/mol]": [[664, 426], [939, 79], [1026, 54], [1074, 203], [3044, 82]], "atoms_Å": "W 0.000 0.000 0.000; O 1.062 0.958 -0.879; F 0.695 -1.690 -0.367; F -1.303 -0.321 -1.293; F 0.868 -0.066 1.640; F -1.118 1.295 0.722; C -2.853 -0.897 1.439; N -1.543 -1.483 1.139; C -0.985 -2.176 2.302; H -3.548 -1.653 1.816; H -2.732 -0.121 2.192; H -3.265 -0.442 0.540; H -1.674 -2.170 0.403; H -0.044 -2.650 2.030; H -1.677 -2.933 2.682; H -0.789 -1.450 3.090"}}, {"species": "WOF4", "name": "tetrafluorooxotungsten", "formula": "F4OW", "spin": "singlet", "starts_relaxed": {"by the learned potential": 16, "by DFT, until clearly higher": 3}, "in_PBE0-D3(BJ)": {"bonds_to_the_centre": [{"ligand": "O", "count": 1, "distances_Å": {"W–O": 1.666}, "bond_order": 1.96, "relaxed_force_constant_N_per_m": 1038, "ligand's_intrinsic_charge_e": -0.49}, {"ligand": "F", "count": 4, "distances_Å": {"W–F": 1.843}, "bond_order": 0.77, "relaxed_force_constant_N_per_m": 486, "ligand's_intrinsic_charge_e": -0.45}], "angles_degrees": {"F–W–F": [86, 149], "F–W–O": [105]}, "centre's_charge_e": {"intrinsic": 2.3, "Bader": 3.28}, "dipole_moment_D": 0.4, "highest_filled_level_eV": -11.69, "orbital_gap_eV": 7.7, "zero_point_energy_kJ_per_mol": 34.0, "entropy_at_298_K_J_per_mol_K": 340, "strongest_harmonic_infrared_bands_[cm⁻¹,km/mol]": [[239, 43], [302, 13], [705, 451], [744, 46], [1106, 109]], "atoms_Å": "W 0.000 0.000 0.000; O -1.034 -1.286 0.222; F -0.773 1.410 0.900; F 1.381 -0.655 -1.030; F -0.579 0.834 -1.538; F 1.187 -0.078 1.408"}}, {"species": "HNMe2", "name": "dimethylamine", "formula": "C2H7N", "smiles": "CNC", "spin": "singlet"}], "run_times": ["search over shapes, conformers and spins, with the learned potential OrbMol-v2, 3 runs (6 to 16 atoms): 16 to 128 s each on 4 vCPUs (AMD EPYC).", "PBE0-D3(BJ) relaxations and vibrations, in the DFT code (16 atoms): 742 s on 8 vCPUs (AMD EPYC).", "single points in four functionals, with PBE0's charges and bond orders, in the DFT code (16 atoms): 142 s on 8 vCPUs (AMD EPYC).", "PBE0-D3(BJ) relaxations and vibrations, in the DFT code, 2 runs (6 to 10 atoms): 17 to 369 s each on 4 vCPUs (AMD EPYC).", "single points in four functionals, with PBE0's charges and bond orders, in the DFT code, 2 runs (6 to 10 atoms): 28 to 45 s each on 4 vCPUs (AMD EPYC).", "PBE0 single points without and with spin–orbit coupling, in the DFT code (16 atoms): 26 s on 8 vCPUs (AMD EPYC).", "CCSD(T) in a triple-zeta basis, and MP2 in a quadruple-zeta one, in the DFT code (16 atoms): 409 s on 32 vCPUs (AMD EPYC).", "PBE0 single points without and with spin–orbit coupling, in the DFT code, 2 runs (6 to 10 atoms): 4 to 8 s each on 4 vCPUs (AMD EPYC).", "CCSD(T) in a triple-zeta basis, and MP2 in a quadruple-zeta one, in the DFT code (6 atoms): 30 s on 16 vCPUs (AMD EPYC).", "CCSD(T) in a triple-zeta basis, and MP2 in a quadruple-zeta one, in the DFT code (10 atoms): 11 s on 8 vCPUs (AMD EPYC).", "PBE0-D3(BJ) single points of the two unrelaxed fragments, in the DFT code (6 atoms): 19 s on 4 vCPUs (AMD EPYC)."]}